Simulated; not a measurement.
{"material": "amorphous Si₅₀La₂₁B₁₉P₁₀ oxide", "nominal_atomic_percent": {"B": 6.67, "La": 7.37, "O": 64.91, "P": 3.51, "Si": 17.54}, "how_its_cells_were_made": "The learned potential PET-MAD-S 1.6 cooled 6 melts of about 102 atoms (starting temperature 4100 to 4500 K) at 110 to 120 K/ps, with its pressure corrected to DFT's, to 45% of their starting temperature, and then to 300 K in a few ps. VASP, in r²SCAN+rVV10 without spin, then relaxed each glass's atoms and volume at 0 K. Springs kept the hot anions from pairing. So fast a quench leaves more disorder than a real glass has, and the composition may really crystallise or unmix.", "caution": "Some of these results are doubtful; see the notes after them.", "cells": 6, "density": {"method": "The volume that VASP's r²SCAN+rVV10 gave after the learned potential's quench.", "known_error": "It was 4% from the measured density (root mean square) in 45 oxide glasses and dense films.", "g_per_cm3": 3.14}, "thermal_conductivity": {"method": "Calculated by the harmonic theory of Allen and Feldman, in r²SCAN+rVV10 without spin, by our plane-wave PAW DFT code. That relaxed each cell's atoms again at its volume, to 0.003 eV/Å, and found its force constants by perturbation theory, at 500 eV and Γ. They were interpolated to 4×4×4 wavevectors, with the long-ranged forces of the Born charges. A mode's diffusivity sums its couplings to the others by the heat flux, and we gave that sum's delta function a Gaussian's standard deviation of 1.4 to 1.5 meV, which is four spacings of the lower half of the modes. The modes have Bose–Einstein statistics, and the structure is frozen at every temperature. Anharmonicity, the long free paths of sound waves, any electrons' heat and a film's interfaces are left out.", "known_error": "It usually reads low, and it failed its check on films. For about 55 bulk oxide glasses at room temperature, it gave a median 0.8 of the measured value, and 0.65 to 1.1 for eight in ten. About a quarter of those were measured as diffusivities, which we multiplied by our own heat capacities. For 19 oxide and nitride films the median was 0.8 too, but that range was 0.5 to 1.6, and it predicted the changes between one laboratory's films no better than assuming none. In–Zn and In–Ga–Zn oxides read 0.45 to 0.75, and no oxide of Hf or Zr could be checked. Other temperatures are nearly unchecked, and the cold values can be much lower still, as Si₃N₄'s was at 100 K.", "numerical_tests": "In tests on three to fourteen oxide cells each, other k-points, a higher cutoff or HSE06 moved the value at 300 K by under 2%. Twice the atoms moved Al₂O₃'s by 2%, and SiO₂'s by −1 ± 8%. VASP's force constants, with our own sum, agreed within 3% in two cells.", "cautions": ["Some of these results are doubtful; see the notes after them."], "at_300_k_w_per_m_k": 0.567, "its_standard_error_over_the_cells": 0.01, "by_cell_at_300_k_w_per_m_k": {"1": 0.544, "2": 0.555, "3": 0.574, "4": 0.58, "5": 0.531, "6": 0.619}, "thermal_diffusivity_at_300_k_mm2_per_s": 0.319, "by_temperature_w_per_m_k": {"100 K": 0.32, "150 K": 0.415, "200 K": 0.481, "250 K": 0.53, "300 K": 0.567, "400 K": 0.621, "500 K": 0.655, "600 K": 0.679}, "notes_on_the_results": {"cautions": ["In cell 4, some interpolated modes away from Γ are imaginary, and are left out."]}}, "minimum_thermal_conductivity": {"method": "Cahill and Pohl's formula, for comparison, with the speeds of sound from Voigt's averages of VASP's r²SCAN+rVV10 elastic constants. For those a learned potential proposed how the ions follow a strain.", "known_error": "For about 75 oxides and nitrides, the value at 300 K was a median 1.0 times the measured one, and 0.7 to 1.6 for eight in ten. Such cells' Young's moduli average about a fifth under the measured ones, so the speeds are probably a tenth low.", "longitudinal_and_transverse_speeds_km_per_s": [4.42, 2.53], "at_300_k_w_per_m_k": 0.82, "at_high_temperature_w_per_m_k": 0.89}, "thermodynamics": {"method": "Our harmonic sums over the same r²SCAN+rVV10 modes of our DFT code, at constant volume.", "known_error": "They weren't checked against measurements. They leave out anharmonicity, expansion, the glass transition and the configurational entropy.", "heat_capacity_j_per_g_k": {"100 K": 0.234, "150 K": 0.342, "200 K": 0.431, "250 K": 0.504, "300 K": 0.566, "400 K": 0.66, "500 K": 0.725, "600 K": 0.769}, "vibrational_entropy_at_300_k_j_per_k_and_mole_of_atoms": 16.6, "zero_point_energy_mev_per_atom": 99.0}, "vibrations": {"method": "Our sums over the same harmonic r²SCAN+rVV10 modes and Allen–Feldman diffusivities of our DFT code, with the cells pooled. A participation ratio is 1 where all atoms share a mode's energy equally.", "known_error": "They weren't checked against measurements. In four cells of various glasses, VASP's wavenumbers agreed within about 5 cm⁻¹ (root mean square). So small a cell describes the lowest band poorly, and overstates a localised mode's participation ratio.", "columns": ["per cent of the modes", "their mean diffusivity in mm²/s", "per cent of the conductivity at 300 K", "their mean participation ratio at Γ", "per cent of the infrared intensity at Γ, by the Born charges of every cell"], "by_wavenumber_per_cm": {"0 to 100": [9.2, 0.606, 28.0, 0.26, 0.5], "100 to 200": [14.4, 0.392, 27.4, 0.36, 2.5], "200 to 300": [11.7, 0.293, 15.5, 0.38, 3.5], "300 to 400": [10.6, 0.253, 10.8, 0.37, 4.1], "400 to 500": [10.3, 0.242, 8.8, 0.39, 6.8], "500 to 600": [7.2, 0.148, 3.2, 0.27, 4.7], "600 to 700": [5.5, 0.145, 1.9, 0.21, 3.3], "700 to 800": [5.0, 0.165, 1.6, 0.23, 4.2], "800 to 900": [3.5, 0.076, 0.4, 0.14, 4.5], "900 to 1000": [5.2, 0.092, 0.5, 0.13, 15.0], "1000 to 1100": [7.8, 0.18, 1.2, 0.18, 23.1], "1100 to 1200": [4.9, 0.198, 0.6, 0.13, 11.2], "1200 to 1300": [1.7, 0.118, 0.1, 0.06, 4.1], "1300 to 1400": [1.3, 0.116, 0.0, 0.04, 5.6], "1400 to 1500": [1.2, 0.103, 0.0, 0.03, 5.4], "1500 to 1600": [0.2, 0.039, 0.0, 0.02, 0.7], "1600 to 1700": [0.1, 0.031, 0.0, 0.02, 0.3], "1900 to 2000": [0.1, 0.057, 0.0, 0.02, 0.4], "2000 to 2100": [0.1, 0.02, 0.0, 0.02, 0.2]}}, "dielectric_response": {"method": "Perturbation theory in r²SCAN+rVV10 by our DFT code, on a shifted 2×2×2 mesh, with the ions' part from the harmonic modes at Γ. One soft mode can dominate that part in a cell, so these are medians over every cell.", "known_error": "These weren't themselves checked against measurements. In 356 oxide cells both constants were a median 2% above those of a method in VASP, whose static constant erred by about 25% against measured oxides. That one was 1.6 to 1.8 times too high for five of nine films with much La or Zr, and only 0.4 to 0.6 of the four highest measured constants, those of Nb₂O₅, SrTa₂O₆, LaLuO₃ and a bismuth borate.", "electronic_dielectric_constant": 2.56, "static_dielectric_constant": 7.08, "mean_born_charges_e": {"B": 2.22, "La": 3.88, "O": -1.73, "P": 3.52, "Si": 3.25}}, "notes_on_the_results": {"caution": ["In these cells, as last relaxed in r²SCAN+rVV10 by our DFT code, boron has only two neighbours within 2 Å at 2 of 41 sites. The learned potential's fast quench often leaves such atoms, which a real glass needn't have. In r²SCAN+rVV10, cells with them typically have a harmonic mode at 1,800 to 2,100 cm⁻¹, which cells without them lack."]}, "run_times": ["r²SCAN+rVV10 relaxation, perturbation theory with a field and Allen–Feldman sums in our DFT code, 6 runs (100 to 103 atoms): 428 to 567 s each on 16 vCPUs (AMD EPYC)."]}